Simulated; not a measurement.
{"formula": "FeOTe", "space_group": "Pmma", "property": "magnetic moments under pressure", "method": {"name": "r²SCAN+rVV10, from cells of slightly less and more volume with the shape and atoms relaxed, at 0 K", "program": "dft", "known_error": "In our tests of r²SCAN on three strongly magnetic metals, the net moment's fall with pressure was within 12% of the measured one in two of them, but three times too small in YFe₂, and in 29 crystals whose d ln m/d ln V was 1 or more, another meta-GGA found no magnetic order in half, and typically differed by a factor of two in the rest."}, "notes": ["The values leave out spin–orbit coupling.", "The remaining notes are on the crystal's structure and ground state.", "Without a U, r²SCAN+rVV10 can turn an insulating oxide or halide with moments into a metal.", "r²SCAN+rVV10 can give a metal moments that are too large, or that the real one lacks, and can choose the wrong order."], "caution": "The crystal's structure or ground state is in some doubt; see the notes after the results.", "structure": {"cell": {"a": 4.43, "b": 5.801, "c": 3.903}, "sites": [["Fe", "2e", 0.25, 0, 0.2468], ["O", "2e", 0.25, 0, 0.7473], ["Te", "2f", 0.25, 0.5, 0.2502]], "relaxed_in": "r²SCAN+rVV10", "starting_structure": "a calculated one from the Alexandria database"}, "values": {"log_moment_slope_with_log_volume": 0.05, "hydrostatic_bulk_modulus_GPa": 82.5}, "ground_state": {"method": "r²SCAN+rVV10", "program": "dft", "energy_above_hull_meV_per_atom": 216, "magnetic_order": "antiferromagnetic"}, "notes_on_the_results": {"notes": ["With 2% less and more volume (steps of 0.02 in ln V), and the shape and atoms relaxed, in the same magnetic order, the pressure changes by +1.77 and −1.53 GPa, which is a bulk modulus of 82.5 GPa. Each 1% of volume changes a by 0.49%, b by 0.61% and c by −0.10%.", "The integral of the spin density's size, which is 1.34 μB per atom, changes by −0.10% when squeezed and by +0.08% when stretched, so d ln m/d ln V is 0.05.", "The remaining notes are on the crystal's structure and ground state.", "The crystal's structure is within 0.1 Å of space group Cmmm.", "The crystal's relaxation began in space group P4/mmm with 3 atoms in the primitive cell, and didn't keep that symmetry.", "Another structure of this formula, one from Alexandria in space group Pm, lies 72 meV per atom below the crystal.", "Against the structure on which the magnetic orders were first compared, the lowest one's relaxation strains the crystal by up to 6.8%."]}, "run_times": {"this_property": ["r²SCAN+rVV10 relaxation in a fixed cell, 8 runs (12 atoms, 539 k-points, spin-polarised): from 30 s (2 steps) to 54 s (3 steps) on 16 vCPUs (Intel Xeon), summing to 5.2 min."]}}